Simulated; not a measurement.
{"formula": "C4H4O2N2", "space_group": "P2_1/c", "property": "band gap", "method": {"name": "HSE06, without phonons or spin–orbit coupling, but for the values that name the coupling", "program": "dft", "known_error": ""}, "notes": ["Coordinates of k are in the reciprocal axes of the conventional cell."], "structure": {"cell": {"a": 3.682, "b": 11.056, "c": 5.42, "beta": 92.35}, "sites": [["C", "4e", 0.0829, 0.1153, 0.4394], ["C", "4e", 0.13, 0.5461, 0.2177], ["H", "4e", 0.1637, 0.2073, 0.3974], ["H", "4e", 0.2469, 0.579, 0.392], ["O", "4e", 0.4181, 0.1349, 0.8052], ["N", "4e", 0.2154, 0.0697, 0.6582]], "relaxed_in": "r²SCAN+rVV10", "starting_structure": "a measured one from the Crystallography Open Database"}, "values": {"band_gap_eV": 2.83, "gap_type": "indirect", "valence_top_at": "zone-boundary point k = (0.5, 0, 0)", "conduction_bottom_at": "zone-boundary point k = (0.5, 0.5, −0.5)", "least_direct_gap_eV": 2.87, "least_direct_gap_at": "zone-boundary point k = (0.5, 0.5, −0.5)", "band_gap_with_spin_orbit_eV": 2.82}, "ground_state": {"method": "r²SCAN+rVV10", "program": "dft", "energy_above_hull_meV_per_atom": 534, "band_gap_eV": 2.08, "magnetic_order": "none"}, "notes_on_the_results": {"notes": ["The gap with spin–orbit coupling is HSE06's, less the 0.01 eV that the coupling takes from the gap in r²SCAN on this structure.", "The remaining notes are on the crystal's structure and ground state.", "Another structure of this formula, a measured one (COD 2233232) in space group Pna2_1, made of separate C₄H₄O₂N₂ molecules whose atoms are bonded differently, lies 386 meV per atom below the crystal."]}, "run_times": {"this_property": ["HSE06 single point with band energies (24 atoms, 36 k-points, bands at 4 k-points): 16 s on 16 vCPUs (AMD EPYC).", "r²SCAN single point (24 atoms, 36 k-points): 10 s on 4 vCPUs (AMD EPYC).", "r²SCAN single point (24 atoms, 180 k-points): 8 s on 16 vCPUs (AMD EPYC).", "r²SCAN single point with band energies, 3 runs (24 atoms, 36 k-points): from 5 s (bands at 34 k-points) to 10 s (bands at 116 k-points) on 16 vCPUs (AMD EPYC), summing to 22 s.", "r²SCAN single point with band energies (24 atoms, 36 k-points, bands at 6 k-points): 9 s on 4 vCPUs (AMD EPYC).", "r²SCAN+SOC single point with band energies (24 atoms, 36 k-points, with a search for the band edges over many further k-points): 14 s on 16 vCPUs (AMD EPYC).", "Together these used 17 vCPU-minutes.", "Of these, the runs added for a study of the band edges with spin–orbit coupling (methods run: r²SCAN, r²SCAN+SOC) used 13 vCPU-minutes.", "A calculation may also rest on runs that weren't added for it."]}}